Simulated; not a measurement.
{"formula": "Ca6In2O", "space_group": "Fm-3m", "property": "band gap", "method": {"name": "HSE06, without phonons or spin–orbit coupling", "program": "dft", "known_error": "In our tests HSE06 left no gap in two magnets that are measured to have one of about 1 eV or more."}, "notes": ["The calculation keeps the crystal's symmetry, so it could miss a gap that needs orbitals or charges to order, or atoms to pair.", "The remaining notes are on the crystal's structure and ground state.", "r²SCAN can give a metal moments that are too large, or that the real one lacks, and can choose the wrong order."], "caution": "Some of these results are doubtful; see the notes after them.", "structure": {"cell": {"a": 9.946}, "sites": [["Ca", "24e", 0.2406, 0, 0], ["In", "8c", 0.25, 0.25, 0.25], ["O", "4a", 0, 0, 0]], "relaxed_in": "r²SCAN", "starting_structure": "a calculated one from the Alexandria database"}, "values": {"band_gap_eV": 0.0, "sizes_of_the_largest_moments_within_atomic_spheres_μB": {"In": 0.11}}, "ground_state": {"method": "r²SCAN", "program": "dft", "energy_above_hull_meV_per_atom": 46, "band_gap_eV": 0.0, "magnetic_order": "ferromagnetic"}, "notes_on_the_results": {"notes": ["It isn't counted as a half-metal in HSE06: the majority spin has a gap of 0.30 eV, but the Fermi level lies at or beyond its lower edge.", "HSE06's run for the gap ends with other moments than the ground state's: the net moment per formula unit goes from 1.76 to 1.37 μB."]}, "run_times": {"this_property": ["HSE06 single point with band energies (9 atoms, 4×4×4 k-mesh, bands at 4 k-points, spin-polarised): 2.0 min on 16 vCPUs (AMD EPYC)."]}}